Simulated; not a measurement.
{"formula": "TbRhO3", "space_group": "Pnma", "property": "surface energy and band edges", "of": {"face": "(1 0 0)", "termination": "2 O, with Tb at 0.61 Å beneath it as cut"}, "method": {"name": "r²SCAN on a slab, with HSE06 for the band edges that are marked so", "program": "our DFT code", "known_error": "In our tests on ten faces, ionisation energies were on average 0.4 eV off in HSE06 and 0.8 in r²SCAN, and up to 1.1 and 1.7 too low (MgO), and seven faces' affinities 0.3 and 0.4 eV off on average, and up to 0.9 and 1.2; the surface energy is untested."}, "notes": ["The band edges are the crystal's own, and leave out the face's states in the gap.", "The cut breaks 15.1 Tb–O (2.28 to 2.47 Å) and 10.1 Rh–O (2.06 Å) bonds per nm², for the two new faces together.", "The band edges leave out the 4f levels of Tb, which may really lie in the gap and set the ionisation energy or the affinity.", "The slab is bare and stoichiometric. A learned potential (PET-OMat) chose its cut and starting positions, from which r²SCAN relaxed it, with its middle held. A reconstruction may have been missed.", "The remaining notes are on the crystal's structure and ground state.", "Tb is calculated as trivalent, with its 4f electrons held in the core, so their moment and levels are left out. Its PAW file is pslibrary's, regenerated with an added f projector that was set by agreement with VASP.", "Tb's filled 4f level can really lie above the anions' bands, and narrow the gap greatly.", "In our tests on compounds of Rh, Ir, Pd, Pt or Au with oxygen or a halogen, the gap in r²SCAN was typically 30 to 50% narrower than HSE06's, which may itself be too wide."], "values": {"surface_energy_J_per_m2": 1.86, "ionisation_energy_eV": 4.84, "electron_affinity_eV": 3.68, "ionisation_energy_hse06_eV": 5.65, "electron_affinity_hse06_eV": 3.07, "gap_at_face_eV": 0.52, "filled_surface_states_above_valence_top_eV": 0.13, "empty_surface_states_below_conduction_bottom_eV": 0.51, "tensile_surface_stress_averaged_over_directions_N_per_m": 0.8, "outer_atoms_move_out_from_slab_middle_A": {"O": -0.12}}, "structure": {"cell": {"a": 5.774, "b": 7.596, "c": 5.228}, "sites": [["Tb", "4c", 0.0844, 0.25, 0.4696], ["Rh", "4a", 0, 0, 0], ["O", "4c", 0.4519, 0.25, 0.6298], ["O", "8d", 0.191, 0.5599, 0.6772]], "relaxed_in": "r²SCAN", "starting_structure": "a measured one from the Crystallography Open Database", "slab": {"atoms": 60, "thickness_A": 17.3, "surface_cell": {"a": 5.23, "b": 7.6, "gamma": 90.0}}}, "ground_state": {"method": "r²SCAN", "program": "our DFT code", "energy_above_hull_meV_per_atom": 0, "magnetic_order_without_4f_moments": "none"}, "run_times": {"this_property": ["The learned potential PET-OMat, first guess at the structure, which DFT may not use (20 atoms): 12 s on 4 vCPUs (Intel Xeon).", "The learned potential PET-OMat, screening and relaxations of candidate slabs, 4 runs (at most 128 atoms): from 1.8 min (1 face) to 9.3 min (14 faces) on 16 vCPUs (AMD EPYC), summing to 16 min.", "Our DFT code, r²SCAN relaxation in a fixed cell, 6 runs (cell with vacuum): from 24 s (40 atoms, 9 k-points, 5 steps) to 46 s (60 atoms, 20 k-points, 6 steps) on 16 vCPUs (AMD EPYC), summing to 3.3 min.", "Our DFT code, r²SCAN single point, 9 runs: from 19 s (40 atoms, 20 k-points, cell with vacuum) to 15 min (60 atoms, 110 k-points, cell with vacuum) on 16 vCPUs, summing to 20 min.", "Our DFT code, r²SCAN single point, 7 runs: from 13 s (20 atoms, 4×4×4 k-mesh) to 42 s (40 atoms, 12 k-points, cell with vacuum) on 4 vCPUs, summing to 3.5 min.", "Our DFT code, r²SCAN single point with band energies, 3 runs (60 atoms, cell with vacuum): from 56 s (20 k-points, bands at 22 k-points) to 2.7 min (30 k-points, bands at 28 k-points) on 16 vCPUs, summing to 4.7 min.", "Our DFT code, r²SCAN single point with band energies, 2 runs (20 atoms, bands at 1 k-point): 9 s (36 k-points) and 12 s (90 k-points) on 4 vCPUs (AMD EPYC).", "Our DFT code, HSE06 single point with band energies (20 atoms, 90 k-points, bands at 3 k-points): 4.3 min on 16 vCPUs (AMD EPYC).", "Our DFT code, HSE06 single point, 3 runs (40 atoms, cell with vacuum): from 8.8 min (9 k-points) to 15 min (12 k-points) on 16 vCPUs (AMD EPYC), summing to 36 min.", "Together these used 23 vCPU-hours.", "These runs were for 4 cuts of its faces together."]}}